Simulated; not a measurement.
{"formula": "ZnVO(SeO3)2", "space_group": "P2_1/c", "property": "infrared spectrum", "method": {"name": "r²SCAN+U (U = 1 eV on V), from the harmonic vibrations at Γ and the Born charges, with those charges from Berry phases, and with the electronic permittivity in HSE06", "program": "dft", "known_error": "In our tests of r²SCAN on 200 measured infrared and Raman lines of 41 crystals, half of the frequencies were within 1.6% and nine in ten within 7%, soft ones worst, but no intensity was compared with a measurement; none of those tests was on a magnet."}, "notes": ["In our tests HSE06's electronic permittivity was 5% below the measured one in MnO, and 7 to 25% below PBEsol+U's in four oxides.", "By symmetry, the optical modes are 33Ag + 33Bg, seen in Raman spectra alone; and 32Au + 31Bu, seen in infrared spectra alone.", "Only a few kinds of bond are examined in naming a mode's motion, so it may also stretch others.", "The magnetic order has less symmetry than the atoms, and the modes are averaged over its domains, so any splitting that it causes is left out.", "The lines are at their harmonic, transverse frequencies. Stability away from Γ wasn't calculated. Intensities are areas, averaged over directions and for a mole of the formula as it's written. A relative one has the largest as 100, and is null where symmetry forbids the line. Brackets give the direction of the field that is absorbed. Only the main shares of the kinetic energy are given.", "The remaining notes are on the crystal's structure and ground state.", "r²SCAN+U can choose the wrong magnetic order, or give one to a crystal that really has none.", "A U can give moments to a compound with one d electron that really has none, as it does the metal SrVO₃, and VO₂, whose ions really pair."], "caution": "The crystal's structure or ground state is in some doubt; see the notes after the results.", "values": {"infrared_active_lines": 63, "strongest_line_cm-1": 620, "its_intensity_km_per_mol": 1542, "total_intensity_km_per_mol": 7470, "highest_polar_longitudinal_frequency_cm-1": 1016, "lines": [{"frequency_cm-1": 38, "symmetry": "Ag", "relative_intensity": null, "raman_active": true, "kinetic_energy": "Se 45%, O 31%, V 23%"}, {"frequency_cm-1": 50, "symmetry": "Au (∥ b)", "relative_intensity": 0, "raman_active": false, "kinetic_energy": "Zn 39%, Se 34%, O 26%"}, {"frequency_cm-1": 53, "symmetry": "Ag", "relative_intensity": null, "raman_active": true, "kinetic_energy": "O 42%, Se 33%, V 23%"}, {"frequency_cm-1": 63, "symmetry": "Bu (⊥ b)", "relative_intensity": 0, "raman_active": false, "kinetic_energy": "Se 43%, Zn 32%, O 22%"}, {"frequency_cm-1": 81, "symmetry": "Bg", "relative_intensity": null, "raman_active": true, "kinetic_energy": "Se 48%, Zn 29%, O 22%"}, {"frequency_cm-1": 83, "symmetry": "Ag", "relative_intensity": null, "raman_active": true, "kinetic_energy": "Se 35%, Zn 33%, O 29%"}, {"frequency_cm-1": 85, "symmetry": "Au (∥ b)", "relative_intensity": 0, "raman_active": false, "kinetic_energy": "Se 41%, Zn 34%, O 24%"}, {"frequency_cm-1": 86, "symmetry": "Bu (⊥ b)", "relative_intensity": 0, "raman_active": false, "kinetic_energy": "O 62%, Se 33%"}, {"frequency_cm-1": 88, "symmetry": "Bg", "relative_intensity": null, "raman_active": true, "kinetic_energy": "Se 38%, Zn 31%, O 30%"}, {"frequency_cm-1": 89, "symmetry": "Au (∥ b)", "relative_intensity": 0, "raman_active": false, "kinetic_energy": "Se 48%, Zn 26%, O 22%"}, {"frequency_cm-1": 90, "symmetry": "Ag", "relative_intensity": null, "raman_active": true, "kinetic_energy": "Se 40%, O 40%"}, {"frequency_cm-1": 91, "symmetry": "Ag", "relative_intensity": null, "raman_active": true, "kinetic_energy": "O 59%, Se 31%"}, {"frequency_cm-1": 98, "symmetry": "Au (∥ b)", "relative_intensity": 0, "raman_active": false, "kinetic_energy": "Se 50%, O 43%"}, {"frequency_cm-1": 102, "symmetry": "Bu (⊥ b)", "relative_intensity": 0, "raman_active": false, "kinetic_energy": "O 48%, Zn 24%, Se 21%"}, {"frequency_cm-1": 103, "symmetry": "Bg", "relative_intensity": null, "raman_active": true, "kinetic_energy": "Zn 41%, Se 32%, O 23%"}, {"frequency_cm-1": 105, "symmetry": "Ag", "relative_intensity": null, "raman_active": true, "kinetic_energy": "Zn 57%, O 23%, Se 19%"}, {"frequency_cm-1": 109, "symmetry": "Bg", "relative_intensity": null, "raman_active": true, "kinetic_energy": "O 71%, Se 20%"}, {"frequency_cm-1": 116, "symmetry": "Au (∥ b)", "relative_intensity": 1, "raman_active": false, "kinetic_energy": "O 54%, Se 29%, V 15%"}, {"frequency_cm-1": 119, "symmetry": "Ag", "relative_intensity": null, "raman_active": true, "kinetic_energy": "Zn 40%, Se 36%, O 22%"}, {"frequency_cm-1": 123, "symmetry": "Bu (⊥ b)", "relative_intensity": 0, "raman_active": false, "kinetic_energy": "O 46%, Se 28%, Zn 21%"}, {"frequency_cm-1": 124, "symmetry": "Bu (⊥ b)", "relative_intensity": 0, "raman_active": false, "kinetic_energy": "O 40%, Se 33%, Zn 20%"}, {"frequency_cm-1": 125, "symmetry": "Bg", "relative_intensity": null, "raman_active": true, "kinetic_energy": "O 41%, Se 39%"}, {"frequency_cm-1": 134, "symmetry": "Ag", "relative_intensity": null, "raman_active": true, "kinetic_energy": "O 53%, Se 22%, Zn 21%"}, {"frequency_cm-1": 134, "symmetry": "Bg", "relative_intensity": null, "raman_active": true, "kinetic_energy": "O 36%, Se 35%, Zn 27%"}, {"frequency_cm-1": 134, "symmetry": "Bg", "relative_intensity": null, "raman_active": true, "kinetic_energy": "Se 47%, O 37%"}, {"frequency_cm-1": 136, "symmetry": "Au (∥ b)", "relative_intensity": 1, "raman_active": false, "kinetic_energy": "O 74%, Se 20%"}, {"frequency_cm-1": 145, "symmetry": "Bu (⊥ b)", "relative_intensity": 0, "raman_active": false, "kinetic_energy": "O 56%, Se 35%"}, {"frequency_cm-1": 146, "symmetry": "Bg", "relative_intensity": null, "raman_active": true, "kinetic_energy": "O 60%, Zn 19%, Se 19%"}, {"frequency_cm-1": 155, "symmetry": "Au (∥ b)", "relative_intensity": 1, "raman_active": false, "kinetic_energy": "O 44%, Se 37%, Zn 17%"}, {"frequency_cm-1": 157, "symmetry": "Ag", "relative_intensity": null, "raman_active": true, "kinetic_energy": "O 71%, Se 17%"}, {"frequency_cm-1": 160, "symmetry": "Bu (⊥ b)", "relative_intensity": 0, "raman_active": false, "kinetic_energy": "O 45%, Se 27%, Zn 21%"}, {"frequency_cm-1": 166, "symmetry": "Au (∥ b)", "relative_intensity": 1, "raman_active": false, "kinetic_energy": "O 66%"}, {"frequency_cm-1": 168, "symmetry": "Bg", "relative_intensity": null, "raman_active": true, "kinetic_energy": "O 58%, Se 32%"}, {"frequency_cm-1": 172, "symmetry": "Bu (⊥ b)", "relative_intensity": 0, "raman_active": false, "kinetic_energy": "O 40%, Zn 29%, Se 18%"}, {"frequency_cm-1": 183, "symmetry": "Bg", "relative_intensity": null, "raman_active": true, "kinetic_energy": "Se 46%, O 36%"}, {"frequency_cm-1": 184, "symmetry": "Bu (⊥ b)", "relative_intensity": 4, "raman_active": false, "kinetic_energy": "O 61%, Se 34%"}, {"frequency_cm-1": 188, "symmetry": "Ag", "relative_intensity": null, "raman_active": true, "kinetic_energy": "O 57%, Se 36%"}, {"frequency_cm-1": 189, "symmetry": "Au (∥ b)", "relative_intensity": 1, "raman_active": false, "kinetic_energy": "O 45%, Zn 26%, Se 21%"}, {"frequency_cm-1": 193, "symmetry": "Ag", "relative_intensity": null, "raman_active": true, "kinetic_energy": "Se 57%, O 32%"}, {"frequency_cm-1": 206, "symmetry": "Ag", "relative_intensity": null, "raman_active": true, "kinetic_energy": "O 56%, V 25%"}, {"frequency_cm-1": 206, "symmetry": "Au (∥ b)", "relative_intensity": 1, "raman_active": false, "kinetic_energy": "O 41%, Zn 26%, Se 19%"}, {"frequency_cm-1": 207, "symmetry": "Bg", "relative_intensity": null, "raman_active": true, "kinetic_energy": "V 37%, O 34%, Se 26%"}, {"frequency_cm-1": 208, "symmetry": "Bg", "relative_intensity": null, "raman_active": true, "kinetic_energy": "O 53%, Zn 22%, V 18%"}, {"frequency_cm-1": 211, "symmetry": "Bu (⊥ b)", "relative_intensity": 0, "raman_active": false, "kinetic_energy": "O 35%, Zn 26%, Se 23%"}, {"frequency_cm-1": 219, "symmetry": "Ag", "relative_intensity": null, "raman_active": true, "kinetic_energy": "O 65%"}, {"frequency_cm-1": 223, "symmetry": "Au (∥ b)", "relative_intensity": 6, "raman_active": false, "kinetic_energy": "O 60%, V 24%"}, {"frequency_cm-1": 228, "symmetry": "Bu (⊥ b)", "relative_intensity": 4, "raman_active": false, "kinetic_energy": "Zn 27%, V 26%, O 24%"}, {"frequency_cm-1": 229, "symmetry": "Au (∥ b)", "relative_intensity": 0, "raman_active": false, "kinetic_energy": "O 37%, Se 23%, Zn 20%"}, {"frequency_cm-1": 236, "symmetry": "Bg", "relative_intensity": null, "raman_active": true, "kinetic_energy": "O 48%, V 25%, Se 15%"}, {"frequency_cm-1": 241, "symmetry": "Ag", "relative_intensity": null, "raman_active": true, "kinetic_energy": "O 37%, Zn 33%, Se 23%"}, {"frequency_cm-1": 247, "symmetry": "Bg", "relative_intensity": null, "raman_active": true, "kinetic_energy": "O 77%"}, {"frequency_cm-1": 249, "symmetry": "Au (∥ b)", "relative_intensity": 0, "raman_active": false, "kinetic_energy": "O 49%, Se 21%, Zn 16%"}, {"frequency_cm-1": 257, "symmetry": "Bu (⊥ b)", "relative_intensity": 1, "raman_active": false, "kinetic_energy": "O 60%, Zn 25%"}, {"frequency_cm-1": 266, "symmetry": "Bu (⊥ b)", "relative_intensity": 1, "raman_active": false, "kinetic_energy": "O 71%, Se 20%"}, {"frequency_cm-1": 267, "symmetry": "Au (∥ b)", "relative_intensity": 0, "raman_active": false, "kinetic_energy": "O 67%, Zn 18%"}, {"frequency_cm-1": 267, "symmetry": "Bg", "relative_intensity": null, "raman_active": true, "kinetic_energy": "O 54%, Zn 26%, Se 17%"}, {"frequency_cm-1": 280, "symmetry": "Ag", "relative_intensity": null, "raman_active": true, "kinetic_energy": "O 48%, Zn 33%, Se 18%"}, {"frequency_cm-1": 293, "symmetry": "Au (∥ b)", "relative_intensity": 0, "raman_active": false, "kinetic_energy": "O 62%, Se 19%"}, {"frequency_cm-1": 301, "symmetry": "Ag", "relative_intensity": null, "raman_active": true, "kinetic_energy": "O 64%, V 27%"}, {"frequency_cm-1": 305, "symmetry": "Bu (⊥ b)", "relative_intensity": 0, "raman_active": false, "kinetic_energy": "O 65%, Se 18%"}, {"frequency_cm-1": 312, "symmetry": "Bg", "relative_intensity": null, "raman_active": true, "kinetic_energy": "O 75%"}, {"frequency_cm-1": 315, "symmetry": "Ag", "relative_intensity": null, "raman_active": true, "kinetic_energy": "O 73%"}, {"frequency_cm-1": 315, "symmetry": "Au (∥ b)", "relative_intensity": 7, "raman_active": false, "kinetic_energy": "O 75%, V 20%"}, {"frequency_cm-1": 324, "symmetry": "Bg", "relative_intensity": null, "raman_active": true, "kinetic_energy": "O 65%, Se 16%"}, {"frequency_cm-1": 327, "symmetry": "Bu (⊥ b)", "relative_intensity": 0, "raman_active": false, "kinetic_energy": "O 53%, V 29%"}, {"frequency_cm-1": 332, "symmetry": "Bu (⊥ b)", "relative_intensity": 7, "raman_active": false, "kinetic_energy": "O 78%, V 18%"}, {"frequency_cm-1": 335, "symmetry": "Bg", "relative_intensity": null, "raman_active": true, "kinetic_energy": "O 64%, Se 18%"}, {"frequency_cm-1": 337, "symmetry": "Ag", "relative_intensity": null, "raman_active": true, "kinetic_energy": "O 72%"}, {"frequency_cm-1": 337, "symmetry": "Au (∥ b)", "relative_intensity": 0, "raman_active": false, "kinetic_energy": "O 60%, V 26%"}, {"frequency_cm-1": 343, "symmetry": "Au (∥ b)", "relative_intensity": 0, "raman_active": false, "kinetic_energy": "O 74%, Se 19%"}, {"frequency_cm-1": 345, "symmetry": "Bg", "relative_intensity": null, "raman_active": true, "kinetic_energy": "O 47%, V 43%"}, {"frequency_cm-1": 348, "symmetry": "Ag", "relative_intensity": null, "raman_active": true, "kinetic_energy": "O 75%, Se 20%"}, {"frequency_cm-1": 355, "symmetry": "Bu (⊥ b)", "relative_intensity": 3, "raman_active": false, "kinetic_energy": "O 68%"}, {"frequency_cm-1": 359, "symmetry": "Bu (⊥ b)", "relative_intensity": 0, "raman_active": false, "kinetic_energy": "O 81%"}, {"frequency_cm-1": 362, "symmetry": "Ag", "relative_intensity": null, "raman_active": true, "kinetic_energy": "O 59%, V 29%"}, {"frequency_cm-1": 376, "symmetry": "Au (∥ b)", "relative_intensity": 26, "raman_active": false, "kinetic_energy": "O 56%, V 36%"}, {"frequency_cm-1": 377, "symmetry": "Bg", "relative_intensity": null, "raman_active": true, "kinetic_energy": "O 91%"}, {"frequency_cm-1": 391, "symmetry": "Ag", "relative_intensity": null, "raman_active": true, "kinetic_energy": "O 88%"}, {"frequency_cm-1": 404, "symmetry": "Bg", "relative_intensity": null, "raman_active": true, "kinetic_energy": "O 63%, V 32%"}, {"frequency_cm-1": 412, "symmetry": "Bu (⊥ b)", "relative_intensity": 2, "raman_active": false, "kinetic_energy": "O 91%"}, {"frequency_cm-1": 415, "symmetry": "Bg", "relative_intensity": null, "raman_active": true, "kinetic_energy": "O 84%"}, {"frequency_cm-1": 416, "symmetry": "Au (∥ b)", "relative_intensity": 2, "raman_active": false, "kinetic_energy": "O 85%"}, {"frequency_cm-1": 425, "symmetry": "Au (∥ b)", "relative_intensity": 1, "raman_active": false, "kinetic_energy": "O 82%"}, {"frequency_cm-1": 431, "symmetry": "Bu (⊥ b)", "relative_intensity": 10, "raman_active": false, "kinetic_energy": "O 88%"}, {"frequency_cm-1": 434, "symmetry": "Ag", "relative_intensity": null, "raman_active": true, "kinetic_energy": "O 59%, V 38%"}, {"frequency_cm-1": 436, "symmetry": "Bu (⊥ b)", "relative_intensity": 45, "raman_active": false, "kinetic_energy": "O 52%, V 44%"}, {"frequency_cm-1": 440, "symmetry": "Au (∥ b)", "relative_intensity": 20, "raman_active": false, "kinetic_energy": "O 81%, V 15%"}, {"frequency_cm-1": 452, "symmetry": "Ag", "relative_intensity": null, "raman_active": true, "kinetic_energy": "O 90%"}, {"frequency_cm-1": 457, "symmetry": "Bg", "relative_intensity": null, "raman_active": true, "kinetic_energy": "O 91%"}, {"frequency_cm-1": 469, "symmetry": "Au (∥ b)", "relative_intensity": 0, "raman_active": false, "kinetic_energy": "O 90%"}, {"frequency_cm-1": 471, "symmetry": "Ag", "relative_intensity": null, "raman_active": true, "kinetic_energy": "O 79%, V 15%"}, {"frequency_cm-1": 473, "symmetry": "Bu (⊥ b)", "relative_intensity": 15, "raman_active": false, "kinetic_energy": "O 90%"}, {"frequency_cm-1": 473, "symmetry": "Bg", "relative_intensity": null, "raman_active": true, "kinetic_energy": "O 89%"}, {"frequency_cm-1": 517, "symmetry": "Ag", "relative_intensity": null, "raman_active": true, "kinetic_energy": "O 83%"}, {"frequency_cm-1": 518, "symmetry": "Bu (⊥ b)", "relative_intensity": 10, "raman_active": false, "kinetic_energy": "O 83%"}, {"frequency_cm-1": 548, "symmetry": "Bg", "relative_intensity": null, "raman_active": true, "kinetic_energy": "O 73%"}, {"frequency_cm-1": 549, "symmetry": "Au (∥ b)", "relative_intensity": 0, "raman_active": false, "kinetic_energy": "O 72%, V 16%"}, {"frequency_cm-1": 576, "symmetry": "Ag", "relative_intensity": null, "raman_active": true, "kinetic_energy": "O 84%, Se 16%"}, {"frequency_cm-1": 582, "symmetry": "Au (∥ b)", "relative_intensity": 0, "raman_active": false, "kinetic_energy": "O 87%"}, {"frequency_cm-1": 598, "symmetry": "Bu (⊥ b)", "relative_intensity": 25, "raman_active": false, "kinetic_energy": "O 82%"}, {"frequency_cm-1": 603, "symmetry": "Bg", "relative_intensity": null, "raman_active": true, "kinetic_energy": "O 76%, Se 15%"}, {"frequency_cm-1": 620, "symmetry": "Au (∥ b)", "relative_intensity": 100, "raman_active": false, "kinetic_energy": "O 84%", "motion": "stretches Se–O"}, {"frequency_cm-1": 626, "symmetry": "Ag", "relative_intensity": null, "raman_active": true, "kinetic_energy": "O 86%", "motion": "stretches Se–O"}, {"frequency_cm-1": 637, "symmetry": "Bu (⊥ b)", "relative_intensity": 0, "raman_active": false, "kinetic_energy": "O 84%, Se 15%", "motion": "stretches Se–O"}, {"frequency_cm-1": 637, "symmetry": "Au (∥ b)", "relative_intensity": 0, "raman_active": false, "kinetic_energy": "O 82%, Se 17%", "motion": "stretches Se–O"}, {"frequency_cm-1": 651, "symmetry": "Bg", "relative_intensity": null, "raman_active": true, "kinetic_energy": "O 87%", "motion": "stretches Se–O"}, {"frequency_cm-1": 704, "symmetry": "Bu (⊥ b)", "relative_intensity": 65, "raman_active": false, "kinetic_energy": "O 88%", "motion": "stretches Se–O"}, {"frequency_cm-1": 710, "symmetry": "Ag", "relative_intensity": null, "raman_active": true, "kinetic_energy": "O 82%, Se 17%", "motion": "stretches Se–O"}, {"frequency_cm-1": 716, "symmetry": "Bu (⊥ b)", "relative_intensity": 23, "raman_active": false, "kinetic_energy": "O 84%, Se 15%", "motion": "stretches Se–O"}, {"frequency_cm-1": 722, "symmetry": "Bg", "relative_intensity": null, "raman_active": true, "kinetic_energy": "O 89%", "motion": "stretches Se–O"}, {"frequency_cm-1": 732, "symmetry": "Ag", "relative_intensity": null, "raman_active": true, "kinetic_energy": "O 87%", "motion": "stretches Se–O"}, {"frequency_cm-1": 734, "symmetry": "Au (∥ b)", "relative_intensity": 1, "raman_active": false, "kinetic_energy": "O 84%", "motion": "stretches Se–O"}, {"frequency_cm-1": 746, "symmetry": "Bg", "relative_intensity": null, "raman_active": true, "kinetic_energy": "O 81%", "motion": "stretches Se–O"}, {"frequency_cm-1": 763, "symmetry": "Bu (⊥ b)", "relative_intensity": 4, "raman_active": false, "kinetic_energy": "O 88%", "motion": "stretches Se–O"}, {"frequency_cm-1": 765, "symmetry": "Au (∥ b)", "relative_intensity": 2, "raman_active": false, "kinetic_energy": "O 88%", "motion": "stretches Se–O"}, {"frequency_cm-1": 777, "symmetry": "Ag", "relative_intensity": null, "raman_active": true, "kinetic_energy": "O 93%", "motion": "stretches Se–O"}, {"frequency_cm-1": 786, "symmetry": "Bg", "relative_intensity": null, "raman_active": true, "kinetic_energy": "O 88%", "motion": "stretches Se–O"}, {"frequency_cm-1": 828, "symmetry": "Au (∥ b)", "relative_intensity": 0, "raman_active": false, "kinetic_energy": "O 90%", "motion": "stretches Se–O"}, {"frequency_cm-1": 832, "symmetry": "Bg", "relative_intensity": null, "raman_active": true, "kinetic_energy": "O 91%", "motion": "stretches Se–O"}, {"frequency_cm-1": 844, "symmetry": "Bu (⊥ b)", "relative_intensity": 1, "raman_active": false, "kinetic_energy": "O 92%", "motion": "stretches Se–O"}, {"frequency_cm-1": 846, "symmetry": "Ag", "relative_intensity": null, "raman_active": true, "kinetic_energy": "O 92%", "motion": "stretches Se–O"}, {"frequency_cm-1": 855, "symmetry": "Bg", "relative_intensity": null, "raman_active": true, "kinetic_energy": "O 87%", "motion": "stretches Se–O"}, {"frequency_cm-1": 857, "symmetry": "Ag", "relative_intensity": null, "raman_active": true, "kinetic_energy": "O 88%", "motion": "stretches Se–O"}, {"frequency_cm-1": 863, "symmetry": "Au (∥ b)", "relative_intensity": 0, "raman_active": false, "kinetic_energy": "O 87%", "motion": "stretches Se–O"}, {"frequency_cm-1": 864, "symmetry": "Bu (⊥ b)", "relative_intensity": 18, "raman_active": false, "kinetic_energy": "O 87%", "motion": "stretches Se–O"}, {"frequency_cm-1": 882, "symmetry": "Bu (⊥ b)", "relative_intensity": 67, "raman_active": false, "kinetic_energy": "O 79%, V 20%", "motion": "stretches V–O"}, {"frequency_cm-1": 883, "symmetry": "Ag", "relative_intensity": null, "raman_active": true, "kinetic_energy": "O 79%, V 20%", "motion": "stretches V–O"}, {"frequency_cm-1": 1014, "symmetry": "Bg", "relative_intensity": null, "raman_active": true, "kinetic_energy": "O 78%, V 21%", "motion": "stretches V–O"}, {"frequency_cm-1": 1016, "symmetry": "Au (∥ b)", "relative_intensity": 0, "raman_active": false, "kinetic_energy": "O 79%, V 21%", "motion": "stretches V–O"}]}, "structure": {"cell": {"a": 7.444, "b": 12.549, "c": 7.749, "beta": 120.95}, "sites": [["Zn", "4e", 0.2148, 0.008, 0.0108], ["V", "4e", 0.4652, 0.7457, 0.223], ["Se", "4e", 0.0343, 0.2324, 0.1072], ["Se", "4e", 0.3402, 0.0103, 0.659], ["O", "4e", 0.0297, 0.0952, 0.0731], ["O", "4e", 0.1643, 0.7264, 0.1207], ["O", "4e", 0.185, 0.0362, 0.7499], ["O", "4e", 0.2346, 0.2353, 0.572], ["O", "4e", 0.4418, 0.5953, 0.7142], ["O", "4e", 0.4689, 0.7307, 0.0174], ["O", "4e", 0.4992, 0.5926, 0.3094]], "relaxed_in": "r²SCAN+U (U = 1 eV on V)", "starting_structure": "a measured one from the Crystallography Open Database"}, "ground_state": {"method": "r²SCAN+U", "program": "dft", "energy_above_hull_meV_per_atom": 0, "magnetic_order": "ferrimagnetic", "kind_of_order_is_decided_in_this_method": false}, "notes_on_the_results": {"notes": ["The Born charges, as means over directions and each element's atoms, are 2.28 for Zn, 4.31 for V, 2.81 for Se and −1.74 for O. A line's dipole needn't follow from the mean Born charges, since their principal values run from 1.38 to 4.02 for Se and from −3.78 to −0.71 for O.", "The remaining notes are on the crystal's structure and ground state.", "The magnetic order is undecided, since the lowest states are too close to rank with confidence.", "The gap depends on the order: in r²SCAN+U and on the same k-points, another state, with opposed spins and no net moment, has a gap that is 0.09 eV wider."]}, "run_times": {"this_property": ["r²SCAN+U finite-difference Γ-point phonons with their ground state (44 atoms, 32 k-points, spin-polarised): 2.2 h on 16 vCPUs (AMD EPYC).", "r²SCAN+U single point with Berry-phase polarisation, 265 runs (44 atoms, 48 k-points, spin-polarised): 48 s to 3.8 min each on 16 vCPUs, summing to 5.4 h.", "HSE06 single point (44 atoms, 8 k-points, spin-polarised): 23 min on 16 vCPUs (AMD EPYC).", "HSE06 DFPT permittivity and Born charges with their ground state (44 atoms, 8 k-points, further k-points of its own for the field's response, spin-polarised): 22 min on 32 vCPUs (AMD EPYC).", "Together these used 141 vCPU-hours."]}}